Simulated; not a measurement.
{"formula": "Eu3In2P4", "space_group": "Pnnm", "property": "electric field gradients and quadrupole couplings", "method": {"name": "r²SCAN+rVV10", "program": "dft", "known_error": "In our tests on 74 crystals, none a known magnet or with a U, 83 quadrupole couplings lay typically 10% from the measured ones, but small ones can be far off, and in four salts with nearly degenerate d orbitals Fe's Mössbauer splittings were mostly 1.6 to 3 times too large."}, "notes": ["The gradients are for atoms at rest. Vzz is the tensor's principal value of largest size. A coupling is the size of eQVzz/h, for the isotope's tabulated quadrupole moment Q (Stone, IAEA, INDC(NDS)-0833, 2021). A site's number counts its element's sites in the structure's order.", "Spin–orbit coupling is left out, which can move the gradients at and beside Eu and In. In our tests it moved some heavy elements' by next to nothing, and Bi's in Bi₂Se₃ by over half.", "We haven't compared a gradient at Eu with measurement, so the known error doesn't cover it.", "The gradients are those of the magnetic state, whose order, uneven filling of the orbitals or slight distortion can give a site a gradient or an asymmetry that the structure's symmetry forbids. Where it makes a site's atoms differ, the largest is given. An NQR line leaves out the hyperfine field of that order, which would split it.", "The remaining notes are on the crystal's structure and ground state.", "r²SCAN can make the volume of a compound of divalent Eu 5% too small."], "caution": "Some of these results are doubtful; see the notes after them.", "values": {"sites": {"Eu1": {"Vzz_1e21_V_per_m2": 8.11, "asymmetry": 0.82, "isotope": "151Eu", "quadrupole_coupling_size_MHz": 177, "highest_NQR_line_MHz": 48.2}, "Eu2": {"Vzz_1e21_V_per_m2": 7.14, "asymmetry": 0.02, "isotope": "151Eu", "quadrupole_coupling_size_MHz": 156, "highest_NQR_line_MHz": 46.8}, "In": {"Vzz_1e21_V_per_m2": -3.05, "asymmetry": 0.65, "Vzz_axis": "at 42° to its shortest bond (to P)", "isotope": "115In", "quadrupole_coupling_size_MHz": 57.0, "highest_NQR_line_MHz": 9.16}, "P1": {"Vzz_1e21_V_per_m2": -5.54, "asymmetry": 0.77}, "P2": {"Vzz_1e21_V_per_m2": -7.12, "asymmetry": 0.22}}}, "structure": {"cell": {"a": 6.549, "b": 15.943, "c": 4.272}, "sites": [["Eu", "2a", 0, 0, 0], ["Eu", "4g", 0.2903, 0.1974, 0], ["In", "4g", 0.1425, 0.4114, 0], ["P", "4g", 0.2301, 0.8298, 0], ["P", "4g", 0.2472, 0.5692, 0]], "relaxed_in": "r²SCAN+rVV10", "starting_structure": "a measured one from the Crystallography Open Database"}, "ground_state": {"method": "r²SCAN+rVV10", "program": "dft", "energy_above_hull_meV_per_atom": 0, "magnetic_order": "ferromagnetic"}, "notes_on_the_results": {"notes": ["By Löwdin's projections, In's p orbital along the axis of Vzz holds 0.62 electrons, and the two across it 0.57 each on average. These counts move charge from anions to cations, so they compare only between sites with like neighbours, and to about 0.03 electron. In our tests an imbalance of under 0.2 electron followed the gradient poorly.", "At Eu1, Eu2, P1 and P2, a coarser mesh of k-points may change the gradient by up to a quarter, or by 0.04 × 10²¹ V/m² where it is small.", "Where the asymmetry is near 1, Vzz's sign and axis say little.", "The remaining notes are on the crystal's structure and ground state.", "Learned potentials relaxed some other structures of this formula and put them higher, and DFT didn't calculate them, so one may still be lower.", "r²SCAN puts europium's filled 4f states too high, which often closes a gap, and then makes its magnetic order unreliable. In that functional the crystal's electrons nearly fill whole bands, so the real one may well be a semiconductor.", "r²SCAN+rVV10 can choose the wrong magnetic order in a metal."]}, "run_times": {"this_property": ["r²SCAN+rVV10 single point with electric field gradients, 2 runs (18 atoms, spin-polarised): 2.0 min (192 k-points) and 2.4 min (420 k-points) on 16 vCPUs (AMD EPYC).", "r²SCAN+rVV10 single point (18 atoms, 192 k-points, spin-polarised): 2.0 min on 16 vCPUs (AMD EPYC).", "Together these used 1.7 vCPU-hours."]}}